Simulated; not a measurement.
{"formula": "K2CuTaS4", "space_group": "Fddd", "property": "Bader charges", "method": {"name": "r²SCAN+rVV10, with Bader's analysis of the density", "program": "our DFT code", "known_error": "In our tests on over 100 crystals, our DFT code's and VASP's mean charges of an element differed by 0.01 e in the median, and by about 0.3 e at most, in perchlorates, where our DFT code's match a calculation with all the electrons."}, "notes": ["A Bader charge is not an oxidation state: in a salt it's usually smaller, and in an alloy it also counts how the atoms share the space.", "Our own script averages the atoms' charges, and gives any maximum of the density on a bond between two like atoms of a non-metal or metalloid to those atoms.", "The values leave out spin–orbit coupling.", "The remaining notes are on the crystal's structure and ground state.", "r²SCAN+rVV10 puts Cu's and Ag's filled d levels too high, so such a compound's gap is typically 0.6 to 1.1 eV too narrow, and can close."], "structure": {"origin_choice": 2, "cell": {"a": 5.527, "b": 12.98, "c": 22.885}, "sites": [["K", "16g", 0.125, 0.125, 0.446], ["Cu", "8a", 0.125, 0.125, 0.125], ["Ta", "8b", 0.125, 0.125, 0.625], ["S", "32h", 0.1176, 0.2734, 0.9313]], "relaxed_in": "r²SCAN+rVV10", "starting_structure": "a calculated one, made by putting other elements into a structure from the Materials Project or the Crystallography Open Database and relaxing it with the learned potential PET-OMat"}, "values": {"mean_charges_e": {"K": 0.84, "Cu": 0.45, "Ta": 1.96, "S": -1.03}, "mean_basin_volumes_Å3": {"K": 22.0, "Cu": 13.9, "Ta": 14.1, "S": 33.3}}, "ground_state": {"method": "r²SCAN+rVV10", "program": "our DFT code", "energy_above_hull_meV_per_atom": 0, "magnetic_order": "none"}, "run_times": {"this_property": ["Our DFT code, r²SCAN+rVV10 single point with Bader charges (16 atoms, 160 k-points): 11 s on 16 vCPUs (AMD EPYC)."]}}